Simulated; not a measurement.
{"title": "H(g) + H* → H₂(g), at a surface Ge atom on H-covered Ge(111)", "sort": "abstraction by a radical", "process": "epitaxy on Ge from the vapour, or its doping, pretreatment or contamination", "equation": "H(g) + H* → H₂(g)", "surface": "H-covered Ge(111): unreconstructed. Each dangling bond bears H. The site is a surface Ge atom. In the equation, * marks a group on the surface.", "molecules": ["atomic hydrogen"], "series": [{"series": "abstraction by a radical, as the crystal changes (reaction: H(g) + H* → H₂(g); face: (111); cover of the other sites: H)", "what_changes": "the crystal", "here": "Ge, at a surface Ge atom"}, {"series": "abstraction by a radical, as the face changes (reaction: H(g) + H* → H₂(g); crystal: Ge; cover of the other sites: H; at a surface Ge atom)", "what_changes": "the face", "here": "(111)"}, {"series": "abstraction by a radical, as the reaction changes (crystal: Ge; face: (111); cover of the other sites: H; at a surface Ge atom)", "what_changes": "the reaction", "here": "H(g) + H* → H₂(g)"}], "method": {"slab": "The slab has 8 atomic layers, and was built at the bulk's r²SCAN+rVV10 lattice constants. Its lowest two layers are held, as is the underside's ending of H. The top's reconstruction and cover were chosen, and weren't tested against others. For this record DFT relaxed all but the 27 held atoms of the slab's 90 (Ge₇₂H₁₈), in a periodic cell of 12.00 by 12.00 Å at 120° (1.25 nm²) that is 30 Å high.", "dft": "Plane-wave PAW DFT in our DFT code, with a cutoff of 510 eV (around which the plane waves fade out), a 2×2 mesh of k-points shifted from Γ by 0.5 and 0.5 of a step, Gaussian smearing of 0.02 eV and a dipole correction. Each gas is one molecule in a box, at the same cutoff. Structures were converged on r²SCAN+rVV10's own forces, to 0.03 eV/Å unless a doubt says otherwise, by our optimiser, in which a learned potential only chooses the next point. Each energy is then a single point with a search for lower electronic states, magnetic ones included. The values in HSE06-D3(BJ), rev-vdW-DF2 and RPBE are such single points on r²SCAN+rVV10's structures, and not those methods' own minima or saddles. RPBE has no dispersion term, so can put a state that dispersion binds, as it does a large adsorbed molecule, far too high.", "search": "Paths were searched with the potential PET-MAD (PET-MAD-S 1.6, learned from r²SCAN without spin), with D3(BJ) added. From 1 choice of reacting atoms it relaxed 80 poses with the bonds half made, tried to climb from 11 of them to saddles, and drove the bonds from 10 other starts, and found 10 paths, repeats included. One of the lowest paths was then tried in DFT. A lower path, or another reaction altogether, may exist. Any barrier between the gas and the path's start wasn't searched for in DFT.", "clusters": "A value “on a cluster” is the slab's in HSE06-D3(BJ), plus the named method's less HSE06-D3(BJ)'s on H11Ge4, which is cut from each structure around the reacting atoms, with H on its 9 cut bonds. A gas is its own cluster. Those runs are our DFT code's, all-electron and scalar-relativistic, with the functionals in x2c-TZVPPall with added diffuse functions, and with no counterpoise correction. CCSD(T) is on restricted Hartree–Fock orbitals, with a frozen core and frozen natural orbitals, in x2c-TZVPPall, and MP2 adds the step to x2c-QZVPPall with diffuse functions, without extrapolating. Whatever the cluster leaves out, such as most of a molecule's binding by dispersion, stays the hybrid's. As a test of the cut, the change from r²SCAN+rVV10 to HSE06-D3(BJ) in the reaction energy differs by 0.01 eV between cluster and slab, or 0% of that value.", "zero_point_terms": "They are harmonic, from the vibrations of 6 atoms at and around the reacting bonds, with all the others held. Each is for r²SCAN+rVV10's own states, and needn't suit a method whose value is between others.", "warnings": "The optimiser's points go through the program's interface for dynamics, which can warn of a trajectory's energy whenever the search jumps to an unrelated structure. A real change of electronic state at a given structure shows against its single point, and is then listed as a doubt."}, "known_errors": ["This sort of step missed our check against measurements. Against 3 measured activation energies for an H atom to take hydrogen from silicon or diamond, with zero-point terms added and the lowest of our mechanisms for each, r²SCAN+rVV10 was off by 0.15 eV on average (131% of their mean size), and too low in each. Most of that error is diamond's, as silicon has almost no barrier.", "In 94 random steps of this kind, a second search with two to four times the tries found a path more than 0.1 eV lower, or one with no barrier, in 6, where barriers averaged 1.0 eV. Six slower ones hadn't ended, and neither search can find a mechanism that wasn't among its routes.", "On our structures, mostly of non-metals, VASP's single points repeated 133 of r²SCAN+rVV10's barriers to 0.008 eV on average (1% of their mean size), and 159 reaction energies to 0.012 eV (1%). A finer k-mesh moved such values by under 0.01 eV on average (under 1%), and by 0.17 eV at most.", "Energies are electronic ones, extrapolated to no smearing, with no zero-point, thermal or entropy terms and no spin–orbit coupling. They hold for this slab and coverage, and the slab's size wasn't varied for this case."], "reacting_bonds": {"site_and_mechanism": "the radical bonds to the H atom", "bonds_to_form": ["H91–H89"], "bonds_to_break": ["Ge5–H89"]}, "outcome": "No barrier was found along this path. DFT followed it downhill to the reacted state. It starts 0.04 eV below the reactants apart, with the gas's nearest atom 2.4 Å from one of the surface's.", "values": [{"quantity": "barrier from the path's start to its end", "definition": "No saddle was found, in r²SCAN+rVV10. The other methods didn't test that.", "eV": {"r²SCAN+rVV10": 0.0}}, {"quantity": "reaction energy", "definition": "The energy of the products apart less that of the reactants apart. It's negative where the step releases energy. The surface after was relaxed from this path's end, and may not be in its lowest form.", "eV": {"r²SCAN+rVV10": -1.5, "CCSD(T) on a cluster": -1.44, "HSE06-D3(BJ)": -1.39, "rev-vdW-DF2": -1.7, "RPBE": -1.63, "ωB97M-V on a cluster": -1.45}, "agreement": "The slab's 3 methods with dispersion agree on the sign, and span 0.31 eV, or 21% of r²SCAN+rVV10's value. RPBE, without dispersion, has the same sign as r²SCAN+rVV10.", "zero_point_term_to_add_eV": {"r²SCAN+rVV10": 0.07}}, {"quantity": "reaction energy before anything leaves", "definition": "The energy of the path's end less that of the reactants apart.", "eV": {"r²SCAN+rVV10": -1.52, "CCSD(T) on a cluster": -1.47, "HSE06-D3(BJ)": -1.44, "rev-vdW-DF2": -1.73, "RPBE": -1.62, "ωB97M-V on a cluster": -1.48}, "agreement": "The slab's 3 methods with dispersion agree on the sign, and span 0.29 eV, or 19% of r²SCAN+rVV10's value. RPBE, without dispersion, has the same sign as r²SCAN+rVV10.", "zero_point_term_to_add_eV": {"r²SCAN+rVV10": 0.11}}, {"quantity": "desorption energy of what leaves", "definition": "The energy of the products apart less that of the path's end. It includes the surface's relaxation afterwards, and no barrier to it was searched for.", "eV": {"r²SCAN+rVV10": 0.02, "CCSD(T) on a cluster": 0.03, "HSE06-D3(BJ)": 0.05, "rev-vdW-DF2": 0.03, "RPBE": -0.01, "ωB97M-V on a cluster": 0.03}, "agreement": "The slab's 3 methods with dispersion agree on the sign, and span 0.03 eV.", "zero_point_term_to_add_eV": {"r²SCAN+rVV10": -0.04}}], "states": {"about": "All of these are r²SCAN+rVV10's, unless a key names another method. An atom's number is its place in the cell, and a bonded neighbour is any atom within about 1.3 times the sum of the covalent radii, which at a saddle can be a mere contact. Energies count from the surface before the step, with any arriving gas far away. Stiff vibrations are the harmonic ones above 1300 cm⁻¹, of the atoms around the reacting bonds alone. Bader's charges are left out where their basins were doubtful, and on a slab with covalent bonds between like atoms, where their signs can mislead. Löwdin's are on another scale, and are too positive by the electrons that their orbitals miss, as their mean shows. Atoms' moments are Hirshfeld's. A slab's gap and edges are those of the whole thin slab at its k-points, surface states and underside included, so they aren't the material's own. Those points omit Γ, so they can overstate even the slab's gap, and serve only to compare states. Where a molecule has no bound empty level, its LUMO is a state of its box. The dipole is the whole cell's, and is positive where its positive end is on top.", "in_order": [{"state": "the surface before the step", "is": "a minimum", "lengths_Å": {"Ge5–H89": 1.54}, "stiff_vibrations_per_cm": [2036], "bonded_neighbours_Å": {"Ge5": "H89 1.54, Ge14 2.44, Ge18 2.44, Ge17 2.44", "H89": "Ge5 1.54"}, "loewdin_charges_e": {"Ge5": 0.1, "H89": -0.02, "mean of all atoms": 0.03}, "gap_eV": {"r²SCAN+rVV10": 1.32, "HSE06-D3(BJ)": 1.65}, "band_edges_from_the_vacuum_eV": {"r²SCAN+rVV10": {"highest_filled": -4.62, "lowest_empty": -3.3}, "HSE06-D3(BJ)": {"highest_filled": -4.78, "lowest_empty": -3.13}}, "dipole_e_Å": 0.01}, {"state": "the arriving gas", "is": "an atom of H", "bonded_neighbours_Å": {"H91": "none"}, "loewdin_charges_e": {"H91": 0.0, "mean of all atoms": 0.0}, "moments_muB": {"molecule": 1.0, "H91": 1.0}}, {"state": "the path's start", "is": "no minimum, but the point from which DFT's free relaxation began, as the potential's search placed it", "energy_eV": -0.04, "lengths_Å": {"H91–H89": 2.41, "Ge5–H89": 1.55}}, {"state": "the path's end", "is": "a minimum", "energy_eV": -1.52, "lengths_Å": {"H91–H89": 0.74, "Ge5–H89": 3.23}, "stiff_vibrations_per_cm": [4384], "bonded_neighbours_Å": {"Ge5": "Ge14 2.44, Ge18 2.44, Ge17 2.44", "H89": "H91 0.74", "H91": "H89 0.74"}, "loewdin_charges_e": {"Ge5": 0.01, "H89": 0.02, "H91": 0.05, "mean of all atoms": 0.03}, "moments_muB": {"cell": 1.0, "Ge5": 0.51}, "gap_eV": {"r²SCAN+rVV10": 0.54, "HSE06-D3(BJ)": 0.86}, "dipole_e_Å": -0.02}, {"state": "the surface after the step", "is": "a minimum", "bonded_neighbours_Å": {"Ge5": "Ge18 2.44, Ge14 2.44, Ge17 2.44"}, "loewdin_charges_e": {"Ge5": 0.02, "mean of all atoms": 0.03}, "moments_muB": {"cell": 1.0, "Ge5": 0.53}, "gap_eV": {"r²SCAN+rVV10": 0.48, "HSE06-D3(BJ)": 0.81}, "band_edges_from_the_vacuum_eV": {"r²SCAN+rVV10": {"highest_filled": -4.66, "lowest_empty": -4.17}, "HSE06-D3(BJ)": {"highest_filled": -4.8, "lowest_empty": -4.0}}, "dipole_e_Å": -0.03}, {"state": "the leaving gas", "is": "a molecule of H₂", "lengths_Å": {"H91–H89": 0.74}, "stiff_vibrations_per_cm": [4428], "bonded_neighbours_Å": {"H89": "H91 0.74", "H91": "H89 0.74"}, "loewdin_charges_e": {"H89": 0.04, "H91": 0.04, "mean of all atoms": 0.04}, "homo_lumo_gap_eV": {"r²SCAN+rVV10": 10.91, "HSE06-D3(BJ)": 11.49}}]}, "structures": {"about": "Positions in Å of the reacting groups and the atoms that hold them, with the vacuum along +z. The slab is periodic in its plane, so two bonded atoms may be printed a cell apart. The minima and saddles are r²SCAN+rVV10's.", "the path's start": "Ge5 2.02 5.76 18.12; Ge14 2.02 3.46 17.32; Ge17 0.02 6.92 17.33; Ge18 4.01 6.92 17.32; H89 2.02 5.75 19.67; H91 1.95 5.40 22.05", "the path's end": "Ge5 2.01 5.77 18.12; Ge14 2.01 3.46 17.33; Ge17 0.01 6.92 17.33; Ge18 4.01 6.92 17.33; H89 2.12 5.88 21.35; H91 2.13 5.89 22.09"}, "run_times": ["relaxations with the learned potential PET-MAD and D3(BJ) (90 atoms): 14 s on 8 vCPUs (Intel Xeon).", "search for the step's paths with the learned potential PET-MAD and D3(BJ) (91 atoms): 589 s on 16 vCPUs (Intel Xeon).", "r²SCAN+rVV10 relaxation in our DFT code, with the learned potential PET-MAD choosing the steps, 2 runs (89 to 90 atoms): 57 to 743 s each on 16 vCPUs (AMD EPYC).", "r²SCAN+rVV10 single point in our DFT code, with a search for lower electronic states, 4 runs (89 to 91 atoms): 137 to 1,102 s each on 16 vCPUs (AMD EPYC, Intel Xeon).", "r²SCAN+rVV10 relaxation of a molecule in our DFT code, with the learned potential PET-MAD choosing the steps, 2 runs (1 to 2 atoms): 20 to 35 s each on 8 vCPUs (AMD EPYC, AMD EPYC 9755).", "r²SCAN+rVV10 single point of a molecule in our DFT code, with a search for lower electronic states, 2 runs (1 to 2 atoms): 30 to 34 s each on 8 vCPUs (AMD EPYC, AMD EPYC 9755).", "r²SCAN+rVV10 search for saddles and their ends in our DFT code, with the learned potential PET-MAD choosing the steps (91 atoms): 1,609 s on 16 vCPUs (AMD EPYC).", "rev-vdW-DF2 single point of a molecule in our DFT code, with a search for lower electronic states, 2 runs (1 to 2 atoms): 10 to 19 s each on 8 vCPUs (AMD EPYC, AMD EPYC 9755).", "RPBE single point of a molecule in our DFT code, with a search for lower electronic states, 2 runs (1 to 2 atoms): 7 to 10 s each on 8 vCPUs (AMD EPYC, AMD EPYC 9755).", "HSE06-D3(BJ) single point of a molecule in our DFT code, with a search for lower electronic states, 2 runs (1 to 2 atoms): 8 to 12 s each on 8 vCPUs (AMD EPYC, AMD EPYC 9755).", "rev-vdW-DF2 single point in our DFT code, with a search for lower electronic states (90 atoms): 99 s on 16 vCPUs (AMD EPYC).", "RPBE single point in our DFT code, with a search for lower electronic states (90 atoms): 69 s on 16 vCPUs (AMD EPYC).", "HSE06-D3(BJ) single point in our DFT code, with a search for lower electronic states (90 atoms): 29 s on one H200.", "rev-vdW-DF2 single points on 2 structures in our DFT code, with a search for lower electronic states (91 atoms): 523 s on 16 vCPUs (Intel Xeon 6975P-C).", "RPBE single points on 2 structures in our DFT code, with a search for lower electronic states (91 atoms): 885 s on 16 vCPUs (Intel Xeon Platinum 8375C).", "HSE06-D3(BJ) single points on 2 structures in our DFT code, with a search for lower electronic states (91 atoms): 1,884 s on 32 vCPUs (AMD EPYC 9755).", "r²SCAN+rVV10 force constants by finite differences in our DFT code, 3 runs (89 to 91 atoms): 369 to 2,599 s each on 16 vCPUs (AMD EPYC, Intel Xeon).", "r²SCAN+rVV10 force constants by finite differences in our DFT code, 2 runs (1 to 2 atoms): 24 to 45 s each on 8 vCPUs (AMD EPYC, AMD EPYC 9755).", "single points of a molecule or a capped cluster in HSE06-D3(BJ), ωB97M-V, r²SCAN+rVV10, in a triple-zeta basis, in our DFT code, 5 runs (1 to 15 atoms): 3 to 55 s each on 8 vCPUs (AMD EPYC, Intel Xeon).", "CCSD(T) of a molecule or a capped cluster in a triple-zeta basis, with MP2 in a quadruple-zeta one, in our DFT code, 3 runs (13 to 15 atoms): 30 to 196 s each on 16 vCPUs (AMD EPYC).", "CCSD(T) of a molecule or a capped cluster in a triple-zeta basis, with MP2 in a quadruple-zeta one, in our DFT code, 2 runs (1 to 2 atoms): 2 to 7 s each on 8 vCPUs (AMD EPYC, Intel Xeon)."]}